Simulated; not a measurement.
{"formula": "BiSb3Te6", "space_group": "R3m", "property": "effective masses", "method": {"name": "r²SCAN+rVV10 without spin–orbit coupling or phonons, as the bare bands' conductivity masses, averaged over each edge's carriers at 300 K", "program": "The DFT code and BoltzTraP2 26.3.1", "known_error": "In our tests on two lead chalcogenides, of whose gaps spin–orbit coupling takes much, masses without it were about four times the measured ones or more."}, "notes": ["A carrier's mass is the harmonic mean over directions.", "The distance to the next band is the least at one k-point, among the states within 0.1 eV of the edge.", "Coordinates of k are in the reciprocal axes of the conventional cell.", "The remaining notes are on the crystal's structure and ground state.", "The ground state's two gaps alone don't show whether spin–orbit coupling has inverted the bands.", "Without spin–orbit coupling, the gap in r²SCAN+rVV10 of a compound of Pb, Bi or Po can be far wider than the real one, as it is in PbTe and Bi₂Te₃.", "With spin–orbit coupling a gap in r²SCAN+rVV10 is usually too narrow, unless the bands are inverted, so it needn't be nearer the real one than the gap without."], "caution": "Some of these results are doubtful; see the notes after them.", "values": {"electron_mass_mₑ": 0.19, "electron_masses_by_direction_mₑ": {"in the ab plane": 0.15, "along c": 0.46}, "electron_density_of_states_mass_mₑ": 0.29, "effective_density_of_conduction_states_at_300_K_per_cm3": 3.8e+18, "conduction_bottom_at": "Γ", "distance_to_the_next_conduction_band_eV": 0.09, "hole_mass_mₑ": 0.16, "hole_masses_by_direction_mₑ": {"in the ab plane": 0.13, "along c": 0.35}, "hole_density_of_states_mass_mₑ": 0.16, "effective_density_of_valence_states_at_300_K_per_cm3": 1.5e+18, "valence_top_at": "Γ", "distance_to_the_next_valence_band_eV": 0.32}, "structure": {"cell": {"a": 4.31, "c": 62.267}, "sites": [["Bi", "3a", 0, 0, 0], ["Sb", "3a", 0, 0, 0.1034], ["Sb", "3a", 0, 0, 0.4999], ["Sb", "3a", 0, 0, 0.6017], ["Te", "3a", 0, 0, 0.1937], ["Te", "3a", 0, 0, 0.2999], ["Te", "3a", 0, 0, 0.4097], ["Te", "3a", 0, 0, 0.6949], ["Te", "3a", 0, 0, 0.8017], ["Te", "3a", 0, 0, 0.9081]], "relaxed_in": "r²SCAN+rVV10", "starting_structure": "a calculated one from the Materials Project"}, "ground_state": {"method": "r²SCAN+rVV10", "program": "dft", "energy_above_hull_meV_per_atom": 0, "magnetic_order": "none"}, "notes_on_the_results": {"notes": ["Spin–orbit coupling, which is left out, takes much of HSE06's gap, so the real masses may be far from these, and even several times lighter.", "Spin–orbit coupling may invert these bands, which would make these masses false.", "With spin–orbit coupling the conduction bottom is at a point near k = (0.02, 0, 1.4), so the electrons' masses may differ from these.", "With spin–orbit coupling the valence top is at a point near k = (0, 0.1, 0.66), so the holes' masses may differ from these."]}, "run_times": {"this_property": ["r²SCAN+rVV10 single point with band energies (10 atoms, 100 k-points, bands at 24 k-points): 25 s on 4 vCPUs (AMD EPYC).", "r²SCAN+rVV10 single point with band energies, 5 runs (10 atoms, 100 k-points): from 29 s (bands at 145 k-points) to 47 s (bands at 260 k-points) on 16 vCPUs (AMD EPYC), summing to 3.3 min.", "BoltzTraP2, band interpolation and Boltzmann transport (10 atoms, 8 bands, 662 irreducible k-points): 19 s on 4 vCPUs (AMD EPYC).", "Together these used 56 vCPU-minutes."]}}